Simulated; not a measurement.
{"formula": "Cr2SeSBr2", "space_group": "Pmm2", "property": "electric field gradients and quadrupole couplings", "method": {"name": "r²SCAN+rVV10", "program": "dft", "known_error": "In our tests on 74 crystals, none a known magnet or with a U, 83 quadrupole couplings lay typically 10% from the measured ones, but small ones can be far off, and in four salts with nearly degenerate d orbitals Fe's Mössbauer splittings were mostly 1.6 to 3 times too large."}, "notes": ["The gradients are for atoms at rest. Vzz is the tensor's principal value of largest size. A coupling is the size of eQVzz/h, for the isotope's tabulated quadrupole moment Q (Stone, IAEA, INDC(NDS)-0833, 2021). A site's number counts its element's sites in the structure's order.", "The gradients are those of the magnetic state, whose order, uneven filling of the orbitals or slight distortion can give a site a gradient or an asymmetry that the structure's symmetry forbids. Where it makes a site's atoms differ, the largest is given. An NQR line leaves out the hyperfine field of that order, which would split it.", "The remaining notes are on the crystal's structure and ground state.", "Without a U, the gap in r²SCAN+rVV10 of a compound with moments on an open d shell can be several times too narrow.", "r²SCAN+rVV10 can choose the wrong magnetic order, or give one to a crystal that really has none."], "caution": "Some of these results are doubtful; see the notes after them.", "structure": {"cell": {"a": 3.568, "b": 4.902, "c": 7.861}, "sites": [["Cr", "1a", 0, 0, 0], ["Cr", "1d", 0.5, 0.5, 0.2628], ["Se", "1b", 0, 0.5, 0.0426], ["S", "1c", 0.5, 0, 0.2061], ["Br", "1b", 0, 0.5, 0.4866], ["Br", "1c", 0.5, 0, 0.7748]], "relaxed_in": "r²SCAN+rVV10", "starting_structure": "a calculated one, made by putting other elements into a structure from the Materials Project or the Crystallography Open Database and relaxing it with the learned potential PET-OMat"}, "values": {"sites": {"Cr1": {"Vzz_1e21_V_per_m2": 1.5, "asymmetry": 0.75, "isotope": "53Cr", "quadrupole_coupling_size_MHz": 5.42, "highest_NQR_line_MHz": 2.95}, "Cr2": {"Vzz_1e21_V_per_m2": 3.56, "asymmetry": 0.25, "isotope": "53Cr", "quadrupole_coupling_size_MHz": 12.9, "highest_NQR_line_MHz": 6.52}, "Se": {"Vzz_1e21_V_per_m2": -4.1, "asymmetry": 0.75}, "S": {"Vzz_1e21_V_per_m2": -2.68, "asymmetry": 0.99, "isotope": "33S", "quadrupole_coupling_size_MHz": 4.49, "highest_NQR_line_MHz": 2.59}, "Br1": {"Vzz_1e21_V_per_m2": -21.1, "asymmetry": 0.07, "Vzz_axis": "along b", "isotope": "79Br", "quadrupole_coupling_size_MHz": 158, "highest_NQR_line_MHz": 78.9}, "Br2": {"Vzz_1e21_V_per_m2": -22.1, "asymmetry": 0.14, "Vzz_axis": "along b", "isotope": "79Br", "quadrupole_coupling_size_MHz": 165, "highest_NQR_line_MHz": 82.8}}}, "ground_state": {"method": "r²SCAN+rVV10", "program": "dft", "energy_above_hull_meV_per_atom": 18, "magnetic_order": "ferromagnetic", "kind_of_order_is_decided_in_this_method": false}, "notes_on_the_results": {"notes": ["By Löwdin's projections, Br1's p orbital along the axis of Vzz holds 1.92 electrons, and the two across it 1.73 each on average; Br2's p orbital along the axis of Vzz holds 1.92 electrons, and the two across it 1.73 each on average. These counts move charge from anions to cations, so they compare only between sites with like neighbours, and to about 0.03 electron. In our tests an imbalance of under 0.2 electron followed the gradient poorly.", "Where the asymmetry is near 1, Vzz's sign and axis say little.", "The remaining notes are on the crystal's structure and ground state.", "The magnetic order is undecided, since the lowest states are too close to rank with confidence.", "The gap depends on the order: in r²SCAN+rVV10 and on the same k-points, another state, with opposed spins and no net moment, has a gap that is 0.15 eV wider."]}, "run_times": {"this_property": ["r²SCAN+rVV10 single point with electric field gradients (6 atoms, 288 k-points, spin-polarised): 43 s on 4 vCPUs (Intel Xeon).", "r²SCAN+rVV10 single point (6 atoms, 288 k-points, spin-polarised): 54 s on 4 vCPUs (Intel Xeon).", "Together these used 6.5 vCPU-minutes."]}}